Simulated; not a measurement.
{"material": "amorphous B₀.₇Ca₀.₃O₁.₃₅ on 4H-SiC", "family": "amorphous insulators on GaN and silicon carbide", "design": {"channel": "4H-SiC", "host": "B", "guest": "Ca", "share": 0.3, "nitrogen": 0}, "what": "one periodic stack of amorphous B₀.₇Ca₀.₃O₁.₃₅ and 4H-SiC(0001), with two interfaces", "formula": "Ca15B34C120H24O78Si120", "method": "Quenched from the melt with the learned potential PET-MAD, and partly relaxed in r²SCAN with the channel's inner planes held. The barriers use this stack's line-up, HSE06 edges for the channel, and dielectric-dependent PBE0 edges for the vibrating glass. The channel is two mirrored halves, whose backs are capped with hydrogen and face each other across a gap.", "check_against_measurements": {"summary": "Barriers for holes were compared with 18 photoemission values from three groups, mostly of simple oxides on GaN. A change of insulator within one group's values was 0.63 eV off, against 1.03 eV for predicting no change, but among the metal oxides alone it was hardly better than predicting no change. Barriers for electrons failed the same check (1.6 eV off, no better than no change), and oxynitrides, the interface's own dipole and the other properties are unchecked.", "properties": {"barrier for holes": {"bar": "missed, with an error in a change of 0.63 eV, where 0.5 was allowed and predicting no change gives 1.03", "least_change_taken_as_resolved": "0.65 eV"}}, "failed": {"barrier for electrons": "an error in a change of 1.63 eV, against a bar of 0.50 and 1.60 for predicting no change"}}, "known_limit": "Against 12 measured cases on GaN and SiC, ten of this method's conduction edges were within about 0.8 eV, as often high as low. MgO's was about 3 eV too low, and that of an oxide of Al and Ti 1.5 eV too high. So a change in the barrier for electrons between insulators was no better than predicting none.", "caveats": ["By our own rule, a cell is partly crystallised if its cations' strongest Bragg peak is over half a perfect crystal's. Glassy ones have 0.15 to 0.4 of it, and some lie between.", "The hybrid's gaps of these glasses can miss those of real films by about 2 eV either way. Silica's is 9.9 eV against a measured 8.9 (Afanas'ev and Stesmans, 2000), and MgO's barriers on GaN are 2.3 eV for holes and 0.1 for electrons, against a measured 1.2 and 2.8 (Supardan and colleagues, 2019)."], "quench_ps": 14.4, "partly_crystallised": false, "strongest_bragg_peak_of_the_cations": 0.152, "barriers_ev": {"electrons": 1.134, "holes": 4.017}, "r2scan_gap_at_one_k_point_ev": 2.273, "largest_force_left_ev_angstrom": 0.171, "structure_from_learned_potential": {"lattice_angstrom": [[9.228, 5.328, 0.0], [-9.228, 5.328, 0.0], [0.0, 0.0, 49.478]], "sites_fractional": [["Si", 0.0015, 0.5039, 0.5556], ["Si", 0.1638, 0.8378, 0.5531], ["Si", 0.0004, 0.9994, 0.5535], ["Si", 0.1722, 0.3378, 0.5528], ["Si", 0.3367, 0.6703, 0.5548], ["Si", 0.3342, 0.1688, 0.5558], ["Si", 0.4962, 0.4989, 0.5532], ["Si", 0.6665, 0.841, 0.554], ["Si", 0.5044, 0.0015, 0.5535], ["Si", 0.6664, 0.3363, 0.5556], ["Si", 0.8407, 0.6745, 0.5549], ["Si", 0.8372, 0.172, 0.5565], ["C", 0.1687, 0.6706, 0.542], ["C", 0.3362, 0.0022, 0.542], ["C", 0.1673, 0.1679, 0.5414], ["C", 0.3349, 0.5043, 0.5402], ["C", 0.5008, 0.8354, 0.5405], ["C", 0.5004, 0.3351, 0.5414], ["C", 0.6677, 0.6702, 0.5435], ["C", 0.8346, 0.0039, 0.5418], ["C", 0.6695, 0.1703, 0.542], ["C", 0.834, 0.5035, 0.5423], ["C", 0.0001, 0.8359, 0.5393], ["C", 0.0032, 0.3373, 0.5421], ["Si", 0.1668, 0.6671, 0.5036], ["Si", 0.334, 0.0006, 0.5035], ["Si", 0.1668, 0.1667, 0.5033], ["Si", 0.3333, 0.5007, 0.5026], ["Si", 0.4999, 0.8336, 0.5028], ["Si", 0.5, 0.3333, 0.5034], ["Si", 0.6671, 0.6674, 0.5038], ["Si", 0.8334, 0.001, 0.5035], ["Si", 0.6674, 0.1675, 0.5037], ["Si", 0.8335, 0.5007, 0.5038], ["Si", 0.9998, 0.8333, 0.5024], ["Si", 0.0001, 0.3339, 0.5037], ["C", 0.1667, 0.5, 0.4904], ["C", 0.3333, 0.8333, 0.4904], ["C", 0.1667, 1.0, 0.4904], ["C", 0.3333, 0.3333, 0.4904], ["C", 0.5, 0.6667, 0.4904], ["C", 0.5, 0.1667, 0.4904], ["C", 0.6667, 0.5, 0.4904], ["C", 0.8333, 0.8333, 0.4904], ["C", 0.6667, 1.0, 0.4904], ["C", 0.8333, 0.3333, 0.4904], ["C", 0.0, 0.6667, 0.4904], ["C", 0.0, 0.1667, 0.4904], ["Si", 0.1667, 0.5, 0.4521], ["Si", 0.3333, 0.8333, 0.4521], ["Si", 0.1667, 1.0, 0.4521], ["Si", 0.3333, 0.3333, 0.4521], ["Si", 0.5, 0.6667, 0.4521], ["Si", 0.5, 0.1667, 0.4521], ["Si", 0.6667, 0.5, 0.4521], ["Si", 0.8333, 0.8333, 0.4521], ["Si", 0.6667, 1.0, 0.4521], ["Si", 0.8333, 0.3333, 0.4521], ["Si", 0.0, 0.6667, 0.4521], ["Si", 0.0, 0.1667, 0.4521], ["C", 0.1667, 0.6667, 0.4393], ["C", 0.3333, 0.0, 0.4393], ["C", 0.1667, 0.1667, 0.4393], ["C", 0.3333, 0.5, 0.4393], ["C", 0.5, 0.8333, 0.4393], ["C", 0.5, 0.3333, 0.4393], ["C", 0.6667, 0.6667, 0.4393], ["C", 0.8333, 0.0, 0.4393], ["C", 0.6667, 0.1667, 0.4393], ["C", 0.8333, 0.5, 0.4393], ["C", 0.0, 0.8333, 0.4393], ["C", 0.0, 0.3333, 0.4393], ["Si", 0.1667, 0.6667, 0.4012], ["Si", 0.3333, 0.0, 0.4012], ["Si", 0.1667, 0.1667, 0.4012], ["Si", 0.3333, 0.5, 0.4012], ["Si", 0.5, 0.8333, 0.4012], ["Si", 0.5, 0.3333, 0.4012], ["Si", 0.6667, 0.6667, 0.4012], ["Si", 0.8333, 0.0, 0.4012], ["Si", 0.6667, 0.1667, 0.4012], ["Si", 0.8333, 0.5, 0.4012], ["Si", 0.0, 0.8333, 0.4012], ["Si", 0.0, 0.3333, 0.4012], ["C", 1.0, 0.5, 0.3886], ["C", 0.1667, 0.8333, 0.3886], ["C", 0.0, 0.0, 0.3886], ["C", 0.1667, 0.3333, 0.3886], ["C", 0.3333, 0.6667, 0.3886], ["C", 0.3333, 0.1667, 0.3886], ["C", 0.5, 0.5, 0.3886], ["C", 0.6667, 0.8333, 0.3886], ["C", 0.5, 1.0, 0.3886], ["C", 0.6667, 0.3333, 0.3886], ["C", 0.8333, 0.6667, 0.3886], ["C", 0.8333, 0.1667, 0.3886], ["Si", 1.0, 0.5, 0.3503], ["Si", 0.1667, 0.8333, 0.3503], ["Si", 0.0, 0.0, 0.3503], ["Si", 0.1667, 0.3333, 0.3503], ["Si", 0.3333, 0.6667, 0.3503], ["Si", 0.3333, 0.1667, 0.3503], ["Si", 0.5, 0.5, 0.3503], ["Si", 0.6667, 0.8333, 0.3503], ["Si", 0.5, 1.0, 0.3503], ["Si", 0.6667, 0.3333, 0.3503], ["Si", 0.8333, 0.6667, 0.3503], ["Si", 0.8333, 0.1667, 0.3503], ["C", 0.1667, 0.6667, 0.3376], ["C", 0.3333, 0.0, 0.3376], ["C", 0.1667, 0.1667, 0.3376], ["C", 0.3333, 0.5, 0.3376], ["C", 0.5, 0.8333, 0.3376], ["C", 0.5, 0.3333, 0.3376], ["C", 0.6667, 0.6667, 0.3376], ["C", 0.8333, 0.0, 0.3376], ["C", 0.6667, 0.1667, 0.3376], ["C", 0.8333, 0.5, 0.3376], ["C", 0.0, 0.8333, 0.3376], ["C", 0.0, 0.3333, 0.3376], ["H", 0.1667, 0.6667, 0.3159], ["H", 0.3333, 0.0, 0.3159], ["H", 0.1667, 0.1667, 0.3159], ["H", 0.3333, 0.5, 0.3159], ["H", 0.5, 0.8333, 0.3159], ["H", 0.5, 0.3333, 0.3159], ["H", 0.6667, 0.6667, 0.3159], ["H", 0.8333, 0.0, 0.3159], ["H", 0.6667, 0.1667, 0.3159], ["H", 0.8333, 0.5, 0.3159], ["H", 0.0, 0.8333, 0.3159], ["H", 0.0, 0.3333, 0.3159], ["Si", 0.0043, 0.5014, 0.0005], ["Si", 0.1653, 0.8355, 0.999], ["Si", 0.0017, 0.005, 0.001], ["Si", 0.1629, 0.3252, 0.0002], ["Si", 0.3269, 0.6635, 0.0002], ["Si", 0.3353, 0.1697, 0.9988], ["Si", 0.5031, 0.503, 0.0012], ["Si", 0.6653, 0.8329, 0.0038], ["Si", 0.5054, 0.0023, 0.999], ["Si", 0.6672, 0.3323, 0.0001], ["Si", 0.8284, 0.6666, 0.0003], ["Si", 0.8261, 0.1635, 0.9995], ["C", 0.1659, 0.6695, 0.0134], ["C", 0.3348, 0.0004, 0.0111], ["C", 0.1682, 0.1659, 0.014], ["C", 0.3307, 0.497, 0.0117], ["C", 0.4959, 0.8306, 0.0127], ["C", 0.502, 0.3358, 0.0127], ["C", 0.6661, 0.6668, 0.0149], ["C", 0.8325, 0.0008, 0.0133], ["C", 0.6655, 0.1673, 0.0137], ["C", 0.8355, 0.5018, 0.0118], ["C", 0.9976, 0.8339, 0.0118], ["C", 0.9977, 0.3306, 0.012], ["Si", 0.1667, 0.6678, 0.0511], ["Si", 0.3338, 0.0002, 0.05], ["Si", 0.1673, 0.1666, 0.0513], ["Si", 0.3326, 0.4991, 0.0506], ["Si", 0.4985, 0.8329, 0.051], ["Si", 0.5002, 0.3334, 0.0508], ["Si", 0.6668, 0.6663, 0.052], ["Si", 0.8336, 0.0008, 0.0513], ["Si", 0.6663, 0.1669, 0.0511], ["Si", 0.8338, 0.5003, 0.0506], ["Si", 0.9998, 0.8335, 0.0506], ["Si", 0.9992, 0.3325, 0.0506], ["C", 0.1667, 0.5, 0.0635], ["C", 0.3333, 0.8333, 0.0635], ["C", 0.1667, 1.0, 0.0635], ["C", 0.3333, 0.3333, 0.0635], ["C", 0.5, 0.6667, 0.0635], ["C", 0.5, 0.1667, 0.0635], ["C", 0.6667, 0.5, 0.0635], ["C", 0.8333, 0.8333, 0.0635], ["C", 0.6667, 1.0, 0.0635], ["C", 0.8333, 0.3333, 0.0635], ["C", 0.0, 0.6667, 0.0635], ["C", 0.0, 0.1667, 0.0635], ["Si", 0.1667, 0.5, 0.1018], ["Si", 0.3333, 0.8333, 0.1018], ["Si", 0.1667, 1.0, 0.1018], ["Si", 0.3333, 0.3333, 0.1018], ["Si", 0.5, 0.6667, 0.1018], ["Si", 0.5, 0.1667, 0.1018], ["Si", 0.6667, 0.5, 0.1018], ["Si", 0.8333, 0.8333, 0.1018], ["Si", 0.6667, 1.0, 0.1018], ["Si", 0.8333, 0.3333, 0.1018], ["Si", 0.0, 0.6667, 0.1018], ["Si", 0.0, 0.1667, 0.1018], ["C", 0.1667, 0.6667, 0.1145], ["C", 0.3333, 0.0, 0.1145], ["C", 0.1667, 0.1667, 0.1145], ["C", 0.3333, 0.5, 0.1145], ["C", 0.5, 0.8333, 0.1145], ["C", 0.5, 0.3333, 0.1145], ["C", 0.6667, 0.6667, 0.1145], ["C", 0.8333, 0.0, 0.1145], ["C", 0.6667, 0.1667, 0.1145], ["C", 0.8333, 0.5, 0.1145], ["C", 0.0, 0.8333, 0.1145], ["C", 0.0, 0.3333, 0.1145], ["Si", 0.1667, 0.6667, 0.1527], ["Si", 0.3333, 0.0, 0.1527], ["Si", 0.1667, 0.1667, 0.1527], ["Si", 0.3333, 0.5, 0.1527], ["Si", 0.5, 0.8333, 0.1527], ["Si", 0.5, 0.3333, 0.1527], ["Si", 0.6667, 0.6667, 0.1527], ["Si", 0.8333, 0.0, 0.1527], ["Si", 0.6667, 0.1667, 0.1527], ["Si", 0.8333, 0.5, 0.1527], ["Si", 0.0, 0.8333, 0.1527], ["Si", 0.0, 0.3333, 0.1527], ["C", 1.0, 0.5, 0.1653], ["C", 0.1667, 0.8333, 0.1653], ["C", 0.0, 0.0, 0.1653], ["C", 0.1667, 0.3333, 0.1653], ["C", 0.3333, 0.6667, 0.1653], ["C", 0.3333, 0.1667, 0.1653], ["C", 0.5, 0.5, 0.1653], ["C", 0.6667, 0.8333, 0.1653], ["C", 0.5, 1.0, 0.1653], ["C", 0.6667, 0.3333, 0.1653], ["C", 0.8333, 0.6667, 0.1653], ["C", 0.8333, 0.1667, 0.1653], ["Si", 1.0, 0.5, 0.2036], ["Si", 0.1667, 0.8333, 0.2036], ["Si", 0.0, 0.0, 0.2036], ["Si", 0.1667, 0.3333, 0.2036], ["Si", 0.3333, 0.6667, 0.2036], ["Si", 0.3333, 0.1667, 0.2036], ["Si", 0.5, 0.5, 0.2036], ["Si", 0.6667, 0.8333, 0.2036], ["Si", 0.5, 1.0, 0.2036], ["Si", 0.6667, 0.3333, 0.2036], ["Si", 0.8333, 0.6667, 0.2036], ["Si", 0.8333, 0.1667, 0.2036], ["C", 0.1667, 0.6667, 0.2163], ["C", 0.3333, 0.0, 0.2163], ["C", 0.1667, 0.1667, 0.2163], ["C", 0.3333, 0.5, 0.2163], ["C", 0.5, 0.8333, 0.2163], ["C", 0.5, 0.3333, 0.2163], ["C", 0.6667, 0.6667, 0.2163], ["C", 0.8333, 0.0, 0.2163], ["C", 0.6667, 0.1667, 0.2163], ["C", 0.8333, 0.5, 0.2163], ["C", 0.0, 0.8333, 0.2163], ["C", 0.0, 0.3333, 0.2163], ["H", 0.1667, 0.6667, 0.2379], ["H", 0.3333, 0.0, 0.2379], ["H", 0.1667, 0.1667, 0.2379], ["H", 0.3333, 0.5, 0.2379], ["H", 0.5, 0.8333, 0.2379], ["H", 0.5, 0.3333, 0.2379], ["H", 0.6667, 0.6667, 0.2379], ["H", 0.8333, 0.0, 0.2379], ["H", 0.6667, 0.1667, 0.2379], ["H", 0.8333, 0.5, 0.2379], ["H", 0.0, 0.8333, 0.2379], ["H", 0.0, 0.3333, 0.2379], ["B", 0.2865, 0.3082, 0.7244], ["O", 0.3776, 0.8124, 0.6927], ["B", 0.8847, 0.7742, 0.7359], ["O", 0.2697, 0.3852, 0.9062], ["O", 0.9991, 0.9739, 0.5862], ["O", 0.3478, 0.674, 0.5875], ["B", 0.9264, 0.4205, 0.704], ["B", 0.1623, 0.4328, 0.7049], ["O", 0.7844, 0.7785, 0.6636], ["O", 0.5371, 0.0062, 0.9671], ["O", 0.8035, 0.145, 0.9673], ["O", 0.999, 0.0569, 0.6455], ["O", 0.9151, 0.7572, 0.7093], ["O", 0.0131, 0.0323, 0.9681], ["O", 0.9611, 0.5619, 0.7086], ["B", 0.4844, 0.0588, 0.8106], ["Ca", 0.1831, 0.6902, 0.6108], ["O", 0.2698, 0.4373, 0.7213], ["Ca", 0.8273, 0.4604, 0.6188], ["O", 0.5618, 0.8173, 0.7556], ["O", 0.0568, 0.1997, 0.8847], ["B", 0.0439, 0.9605, 0.6431], ["O", 0.6088, 0.4283, 0.7329], ["O", 0.8536, 0.674, 0.7548], ["O", 0.6101, 0.7331, 0.8486], ["O", 0.6669, 0.7189, 0.9319], ["O", 0.8029, 0.3183, 0.6923], ["B", 0.0026, 0.8479, 0.5962], ["Ca", 0.4614, 0.6965, 0.7163], ["B", 0.6702, 0.0782, 0.9502], ["O", 0.1812, 0.0292, 0.8577], ["B", 0.9138, 0.643, 0.6955], ["O", 0.1157, 0.1537, 0.9276], ["O", 0.6627, 0.3354, 0.5883], ["Ca", 0.4158, 0.3507, 0.9354], ["B", 0.29, 0.5426, 0.8111], ["O", 0.6509, 0.8571, 0.5876], ["O", 0.8446, 0.1742, 0.5888], ["B", 0.6957, 0.3206, 0.6752], ["O", 0.6809, 0.5571, 0.638], ["O", 0.6752, 0.2562, 0.6511], ["O", 0.7895, 0.0205, 0.767], ["B", 0.1461, 0.2551, 0.9061], ["Ca", 0.9564, 0.9942, 0.6913], ["O", 0.2873, 0.2744, 0.7552], ["O", 0.5182, 0.9915, 0.5875], ["O", 0.5741, 0.9103, 0.6287], ["O", 0.5237, 0.9656, 0.8113], ["O", 0.673, 0.3373, 0.9678], ["O", 0.0172, 0.8525, 0.6252], ["O", 0.0346, 0.5184, 0.9676], ["O", 0.1365, 0.8415, 0.586], ["O", 0.6098, 0.3707, 0.6858], ["B", 0.6625, 0.6646, 0.9595], ["O", 0.4425, 0.151, 0.8112], ["O", 0.039, 0.4475, 0.6421], ["O", 0.3361, 0.4466, 0.6266], ["O", 0.0414, 0.8174, 0.9225], ["Ca", 0.2086, 0.403, 0.8627], ["O", 0.1323, 0.1716, 0.7222], ["O", 0.5245, 0.1802, 0.718], ["B", 0.5961, 0.165, 0.7392], ["Ca", 0.0224, 0.9675, 0.8923], ["B", 0.6481, 0.3941, 0.7562], ["B", 0.7111, 0.7429, 0.8628], ["Ca", 0.4244, 0.3401, 0.7952], ["O", 0.7931, 0.6651, 0.9672], ["O", 0.0034, 0.5102, 0.5882], ["B", 0.6679, 0.8434, 0.9423], ["O", 0.1522, 0.8347, 0.9662], ["Ca", 0.434, 0.3994, 0.6629], ["O", 0.4683, 0.4897, 0.5866], ["O", 0.3517, 0.1624, 0.6515], ["O", 0.5353, 0.6493, 0.6758], ["O", 0.0245, 0.383, 0.7142], ["O", 0.6675, 0.1825, 0.9324], ["O", 0.3911, 0.309, 0.7076], ["O", 0.3369, 0.17, 0.5878], ["O", 0.6701, 0.4802, 0.7791], ["O", 0.0396, 0.0936, 0.7685], ["O", 0.8841, 0.9028, 0.7392], ["B", 0.3333, 0.4246, 0.6], ["O", 0.1271, 0.9569, 0.6665], ["B", 0.652, 0.9587, 0.7535], ["Ca", 0.599, 0.7985, 0.8024], ["O", 0.6629, 0.8049, 0.9705], ["B", 0.3003, 0.8052, 0.6714], ["B", 0.0965, 0.1613, 0.9549], ["O", 0.8104, 0.7536, 0.8788], ["B", 0.9001, 0.0013, 0.7592], ["O", 0.6425, 0.3914, 0.9234], ["B", 0.1397, 0.5305, 0.6596], ["B", 0.2738, 0.0263, 0.6591], ["B", 0.2321, 0.146, 0.8451], ["B", 0.1656, 0.6134, 0.9553], ["O", 0.1572, 0.6813, 0.9325], ["O", 0.1941, 0.5287, 0.8276], ["O", 0.2004, 0.3497, 0.5864], ["O", 0.2968, 0.6494, 0.9672], ["B", 0.7589, 0.6346, 0.7773], ["O", 0.2787, 0.2726, 0.8352], ["O", 0.531, 0.5365, 0.9678], ["Ca", 0.4899, 0.1613, 0.615], ["O", 0.1507, 0.2967, 0.967], ["Ca", 0.5577, 0.6735, 0.6202], ["Ca", 0.0177, 0.2368, 0.6185], ["Ca", 0.8158, 0.6218, 0.9168], ["B", 0.6617, 0.3005, 0.9402], ["B", 0.6644, 0.7729, 0.6768], ["O", 0.8703, 0.6134, 0.6692], ["O", 0.8709, 0.7067, 0.5879], ["B", 0.7751, 0.6484, 0.6557], ["O", 0.3385, 0.9379, 0.6582], ["O", 0.7528, 0.7234, 0.7945], ["B", 0.1455, 0.1696, 0.7499], ["O", 0.1947, 0.682, 0.6582], ["O", 0.6941, 0.8939, 0.6912], ["O", 0.3972, 0.5527, 0.7982], ["O", 0.2035, 0.4855, 0.6793], ["O", 0.6198, 0.0508, 0.7396], ["B", 0.5852, 0.9256, 0.6017], ["Ca", 0.5888, 0.0147, 0.6715], ["B", 0.1182, 0.7849, 0.9395], ["O", 0.3359, 0.1862, 0.967], ["O", 0.6435, 0.264, 0.7605], ["O", 0.6748, 0.9606, 0.9331], ["B", 0.5329, 0.3197, 0.7118]]}, "structure_after_r2scan": {"lattice_angstrom": [[9.228, 5.328, 0.0], [-9.228, 5.328, 0.0], [0.0, 0.0, 49.478]], "sites_fractional": [["Si", 0.0003, 0.5027, 0.5554], ["Si", 0.1613, 0.8346, 0.5521], ["Si", 0.9997, 0.9976, 0.5531], ["Si", 0.1722, 0.3374, 0.5527], ["Si", 0.3339, 0.6682, 0.5539], ["Si", 0.3322, 0.1669, 0.5551], ["Si", 0.4942, 0.4967, 0.5526], ["Si", 0.6641, 0.8358, 0.5526], ["Si", 0.5034, 0.9962, 0.5535], ["Si", 0.6643, 0.3316, 0.5554], ["Si", 0.8357, 0.6714, 0.5536], ["Si", 0.8381, 0.1707, 0.5565], ["C", 0.166, 0.6683, 0.5415], ["C", 0.3354, 0.9999, 0.5423], ["C", 0.1656, 0.1664, 0.5413], ["C", 0.3335, 0.5025, 0.5399], ["C", 0.4993, 0.8326, 0.5398], ["C", 0.4993, 0.3329, 0.5413], ["C", 0.6647, 0.6665, 0.5423], ["C", 0.834, 0.0019, 0.542], ["C", 0.6687, 0.1665, 0.5423], ["C", 0.832, 0.5008, 0.5424], ["C", 0.9979, 0.8342, 0.539], ["C", 0.0026, 0.3362, 0.5423], ["Si", 0.1664, 0.6665, 0.5033], ["Si", 0.3343, 0.0002, 0.5034], ["Si", 0.1663, 0.1664, 0.5031], ["Si", 0.3331, 0.5004, 0.5025], ["Si", 0.4995, 0.8332, 0.5025], ["Si", 0.4999, 0.3329, 0.5033], ["Si", 0.6662, 0.6662, 0.5032], ["Si", 0.8336, 0.001, 0.5034], ["Si", 0.6673, 0.1666, 0.5037], ["Si", 0.833, 0.5, 0.5037], ["Si", 0.9994, 0.8332, 0.5021], ["Si", 0.0002, 0.3337, 0.5037], ["C", 0.1667, 0.5, 0.4904], ["C", 0.3333, 0.8333, 0.4904], ["C", 0.1667, 1.0, 0.4904], ["C", 0.3333, 0.3333, 0.4904], ["C", 0.5, 0.6667, 0.4904], ["C", 0.5, 0.1667, 0.4904], ["C", 0.6667, 0.5, 0.4904], ["C", 0.8333, 0.8333, 0.4904], ["C", 0.6667, 1.0, 0.4904], ["C", 0.8333, 0.3333, 0.4904], ["C", 0.0, 0.6667, 0.4904], ["C", 0.0, 0.1667, 0.4904], ["Si", 0.1667, 0.5, 0.4521], ["Si", 0.3333, 0.8333, 0.4521], ["Si", 0.1667, 1.0, 0.4521], ["Si", 0.3333, 0.3333, 0.4521], ["Si", 0.5, 0.6667, 0.4521], ["Si", 0.5, 0.1667, 0.4521], ["Si", 0.6667, 0.5, 0.4521], ["Si", 0.8333, 0.8333, 0.4521], ["Si", 0.6667, 1.0, 0.4521], ["Si", 0.8333, 0.3333, 0.4521], ["Si", 0.0, 0.6667, 0.4521], ["Si", 0.0, 0.1667, 0.4521], ["C", 0.1667, 0.6667, 0.4393], ["C", 0.3333, 0.0, 0.4393], ["C", 0.1667, 0.1667, 0.4393], ["C", 0.3333, 0.5, 0.4393], ["C", 0.5, 0.8333, 0.4393], ["C", 0.5, 0.3333, 0.4393], ["C", 0.6667, 0.6667, 0.4393], ["C", 0.8333, 0.0, 0.4393], ["C", 0.6667, 0.1667, 0.4393], ["C", 0.8333, 0.5, 0.4393], ["C", 0.0, 0.8333, 0.4393], ["C", 0.0, 0.3333, 0.4393], ["Si", 0.1667, 0.6667, 0.4012], ["Si", 0.3333, 0.0, 0.4012], ["Si", 0.1667, 0.1667, 0.4012], ["Si", 0.3333, 0.5, 0.4012], ["Si", 0.5, 0.8333, 0.4012], ["Si", 0.5, 0.3333, 0.4012], ["Si", 0.6667, 0.6667, 0.4012], ["Si", 0.8333, 0.0, 0.4012], ["Si", 0.6667, 0.1667, 0.4012], ["Si", 0.8333, 0.5, 0.4012], ["Si", 0.0, 0.8333, 0.4012], ["Si", 0.0, 0.3333, 0.4012], ["C", 1.0, 0.5, 0.3886], ["C", 0.1667, 0.8333, 0.3886], ["C", 0.0, 0.0, 0.3886], ["C", 0.1667, 0.3333, 0.3886], ["C", 0.3333, 0.6667, 0.3886], ["C", 0.3333, 0.1667, 0.3886], ["C", 0.5, 0.5, 0.3886], ["C", 0.6667, 0.8333, 0.3886], ["C", 0.5, 1.0, 0.3886], ["C", 0.6667, 0.3333, 0.3886], ["C", 0.8333, 0.6667, 0.3886], ["C", 0.8333, 0.1667, 0.3886], ["Si", 1.0, 0.5, 0.3503], ["Si", 0.1667, 0.8333, 0.3503], ["Si", 0.0, 0.0, 0.3503], ["Si", 0.1667, 0.3333, 0.3503], ["Si", 0.3333, 0.6667, 0.3503], ["Si", 0.3333, 0.1667, 0.3503], ["Si", 0.5, 0.5, 0.3503], ["Si", 0.6667, 0.8333, 0.3503], ["Si", 0.5, 1.0, 0.3503], ["Si", 0.6667, 0.3333, 0.3503], ["Si", 0.8333, 0.6667, 0.3503], ["Si", 0.8333, 0.1667, 0.3503], ["C", 0.1667, 0.6667, 0.3376], ["C", 0.3333, 0.0, 0.3376], ["C", 0.1667, 0.1667, 0.3376], ["C", 0.3333, 0.5, 0.3376], ["C", 0.5, 0.8333, 0.3376], ["C", 0.5, 0.3333, 0.3376], ["C", 0.6667, 0.6667, 0.3376], ["C", 0.8333, 0.0, 0.3376], ["C", 0.6667, 0.1667, 0.3376], ["C", 0.8333, 0.5, 0.3376], ["C", 0.0, 0.8333, 0.3376], ["C", 0.0, 0.3333, 0.3376], ["H", 0.1667, 0.6667, 0.3159], ["H", 0.3333, 0.0, 0.3159], ["H", 0.1667, 0.1667, 0.3159], ["H", 0.3333, 0.5, 0.3159], ["H", 0.5, 0.8333, 0.3159], ["H", 0.5, 0.3333, 0.3159], ["H", 0.6667, 0.6667, 0.3159], ["H", 0.8333, 0.0, 0.3159], ["H", 0.6667, 0.1667, 0.3159], ["H", 0.8333, 0.5, 0.3159], ["H", 0.0, 0.8333, 0.3159], ["H", 0.0, 0.3333, 0.3159], ["Si", 0.004, 0.5011, 0.0002], ["Si", 0.1661, 0.8361, 0.9989], ["Si", 0.0019, 0.0057, 0.0003], ["Si", 0.1632, 0.3258, 0.9999], ["Si", 0.327, 0.6637, 0.0], ["Si", 0.3335, 0.1678, 0.9987], ["Si", 0.5032, 0.5038, 0.0013], ["Si", 0.6661, 0.8335, 0.0036], ["Si", 0.5059, 0.0023, 0.9985], ["Si", 0.6659, 0.3315, 0.9997], ["Si", 0.8298, 0.667, 0.0002], ["Si", 0.827, 0.1636, 0.9995], ["C", 0.1657, 0.6695, 0.0132], ["C", 0.3355, 0.0002, 0.0109], ["C", 0.1678, 0.166, 0.0138], ["C", 0.331, 0.4976, 0.0115], ["C", 0.4965, 0.8308, 0.0123], ["C", 0.5013, 0.3353, 0.0123], ["C", 0.6671, 0.6675, 0.0147], ["C", 0.8331, 0.0008, 0.0131], ["C", 0.6658, 0.1677, 0.0133], ["C", 0.8347, 0.5009, 0.0113], ["C", 0.9985, 0.8347, 0.0114], ["C", 0.9982, 0.331, 0.0118], ["Si", 0.1667, 0.6677, 0.051], ["Si", 0.334, 0.0, 0.0499], ["Si", 0.1671, 0.1665, 0.0511], ["Si", 0.3325, 0.499, 0.0506], ["Si", 0.4984, 0.8328, 0.0509], ["Si", 0.4999, 0.3332, 0.0506], ["Si", 0.6669, 0.6663, 0.052], ["Si", 0.8338, 0.0006, 0.0512], ["Si", 0.6662, 0.1668, 0.0509], ["Si", 0.8337, 0.5001, 0.0504], ["Si", 0.9998, 0.8336, 0.0505], ["Si", 0.9992, 0.3324, 0.0505], ["C", 0.1667, 0.5, 0.0635], ["C", 0.3333, 0.8333, 0.0635], ["C", 0.1667, 1.0, 0.0635], ["C", 0.3333, 0.3333, 0.0635], ["C", 0.5, 0.6667, 0.0635], ["C", 0.5, 0.1667, 0.0635], ["C", 0.6667, 0.5, 0.0635], ["C", 0.8333, 0.8333, 0.0635], ["C", 0.6667, 1.0, 0.0635], ["C", 0.8333, 0.3333, 0.0635], ["C", 0.0, 0.6667, 0.0635], ["C", 0.0, 0.1667, 0.0635], ["Si", 0.1667, 0.5, 0.1018], ["Si", 0.3333, 0.8333, 0.1018], ["Si", 0.1667, 1.0, 0.1018], ["Si", 0.3333, 0.3333, 0.1018], ["Si", 0.5, 0.6667, 0.1018], ["Si", 0.5, 0.1667, 0.1018], ["Si", 0.6667, 0.5, 0.1018], ["Si", 0.8333, 0.8333, 0.1018], ["Si", 0.6667, 1.0, 0.1018], ["Si", 0.8333, 0.3333, 0.1018], ["Si", 0.0, 0.6667, 0.1018], ["Si", 0.0, 0.1667, 0.1018], ["C", 0.1667, 0.6667, 0.1145], ["C", 0.3333, 0.0, 0.1145], ["C", 0.1667, 0.1667, 0.1145], ["C", 0.3333, 0.5, 0.1145], ["C", 0.5, 0.8333, 0.1145], ["C", 0.5, 0.3333, 0.1145], ["C", 0.6667, 0.6667, 0.1145], ["C", 0.8333, 0.0, 0.1145], ["C", 0.6667, 0.1667, 0.1145], ["C", 0.8333, 0.5, 0.1145], ["C", 0.0, 0.8333, 0.1145], ["C", 0.0, 0.3333, 0.1145], ["Si", 0.1667, 0.6667, 0.1527], ["Si", 0.3333, 0.0, 0.1527], ["Si", 0.1667, 0.1667, 0.1527], ["Si", 0.3333, 0.5, 0.1527], ["Si", 0.5, 0.8333, 0.1527], ["Si", 0.5, 0.3333, 0.1527], ["Si", 0.6667, 0.6667, 0.1527], ["Si", 0.8333, 0.0, 0.1527], ["Si", 0.6667, 0.1667, 0.1527], ["Si", 0.8333, 0.5, 0.1527], ["Si", 0.0, 0.8333, 0.1527], ["Si", 0.0, 0.3333, 0.1527], ["C", 1.0, 0.5, 0.1653], ["C", 0.1667, 0.8333, 0.1653], ["C", 0.0, 0.0, 0.1653], ["C", 0.1667, 0.3333, 0.1653], ["C", 0.3333, 0.6667, 0.1653], ["C", 0.3333, 0.1667, 0.1653], ["C", 0.5, 0.5, 0.1653], ["C", 0.6667, 0.8333, 0.1653], ["C", 0.5, 1.0, 0.1653], ["C", 0.6667, 0.3333, 0.1653], ["C", 0.8333, 0.6667, 0.1653], ["C", 0.8333, 0.1667, 0.1653], ["Si", 1.0, 0.5, 0.2036], ["Si", 0.1667, 0.8333, 0.2036], ["Si", 0.0, 0.0, 0.2036], ["Si", 0.1667, 0.3333, 0.2036], ["Si", 0.3333, 0.6667, 0.2036], ["Si", 0.3333, 0.1667, 0.2036], ["Si", 0.5, 0.5, 0.2036], ["Si", 0.6667, 0.8333, 0.2036], ["Si", 0.5, 1.0, 0.2036], ["Si", 0.6667, 0.3333, 0.2036], ["Si", 0.8333, 0.6667, 0.2036], ["Si", 0.8333, 0.1667, 0.2036], ["C", 0.1667, 0.6667, 0.2163], ["C", 0.3333, 0.0, 0.2163], ["C", 0.1667, 0.1667, 0.2163], ["C", 0.3333, 0.5, 0.2163], ["C", 0.5, 0.8333, 0.2163], ["C", 0.5, 0.3333, 0.2163], ["C", 0.6667, 0.6667, 0.2163], ["C", 0.8333, 0.0, 0.2163], ["C", 0.6667, 0.1667, 0.2163], ["C", 0.8333, 0.5, 0.2163], ["C", 0.0, 0.8333, 0.2163], ["C", 0.0, 0.3333, 0.2163], ["H", 0.1667, 0.6667, 0.2379], ["H", 0.3333, 0.0, 0.2379], ["H", 0.1667, 0.1667, 0.2379], ["H", 0.3333, 0.5, 0.2379], ["H", 0.5, 0.8333, 0.2379], ["H", 0.5, 0.3333, 0.2379], ["H", 0.6667, 0.6667, 0.2379], ["H", 0.8333, 0.0, 0.2379], ["H", 0.6667, 0.1667, 0.2379], ["H", 0.8333, 0.5, 0.2379], ["H", 0.0, 0.8333, 0.2379], ["H", 0.0, 0.3333, 0.2379], ["B", 0.2565, 0.2206, 0.7252], ["O", 0.3631, 0.7577, 0.6877], ["B", 0.8786, 0.681, 0.7348], ["O", 0.3065, 0.3854, 0.9081], ["O", 0.0006, 0.9741, 0.5866], ["O", 0.3421, 0.675, 0.5863], ["B", 0.8939, 0.3088, 0.6996], ["B", 0.1348, 0.3451, 0.7027], ["O", 0.7736, 0.7035, 0.6657], ["O", 0.5393, 0.0069, 0.9665], ["O", 0.8057, 0.1443, 0.9672], ["O", 0.9711, 0.0064, 0.648], ["O", 0.9133, 0.6625, 0.709], ["O", 0.0134, 0.0343, 0.9673], ["O", 0.9393, 0.4528, 0.7048], ["B", 0.4757, 0.9907, 0.8001], ["Ca", 0.1814, 0.6916, 0.6102], ["O", 0.2353, 0.3451, 0.7199], ["Ca", 0.8327, 0.3589, 0.6168], ["O", 0.5361, 0.7321, 0.7509], ["O", 0.1156, 0.2152, 0.8808], ["B", 0.0249, 0.9179, 0.6447], ["O", 0.5671, 0.3274, 0.7387], ["O", 0.8543, 0.5859, 0.7547], ["O", 0.5824, 0.6597, 0.8487], ["O", 0.67, 0.7194, 0.9315], ["O", 0.7603, 0.2124, 0.6904], ["B", 0.996, 0.8385, 0.5953], ["Ca", 0.4075, 0.615, 0.7134], ["B", 0.6742, 0.0779, 0.9503], ["O", 0.188, 0.0107, 0.8568], ["B", 0.9009, 0.5473, 0.6941], ["O", 0.1102, 0.1578, 0.9265], ["O", 0.6577, 0.3195, 0.588], ["Ca", 0.4418, 0.349, 0.9381], ["B", 0.2798, 0.4762, 0.8078], ["O", 0.6464, 0.8409, 0.5861], ["O", 0.8539, 0.1798, 0.5894], ["B", 0.6628, 0.244, 0.6756], ["O", 0.6641, 0.4916, 0.6385], ["O", 0.6402, 0.1956, 0.6503], ["O", 0.7686, 0.9287, 0.7617], ["B", 0.1775, 0.2613, 0.9055], ["Ca", 0.9317, 0.931, 0.6923], ["O", 0.2566, 0.1939, 0.7562], ["O", 0.5142, 0.9756, 0.5879], ["O", 0.5557, 0.863, 0.6275], ["O", 0.5122, 0.8953, 0.8017], ["O", 0.6629, 0.3328, 0.9669], ["O", 0.0101, 0.8284, 0.6241], ["O", 0.0331, 0.5185, 0.9671], ["O", 0.1264, 0.833, 0.5848], ["O", 0.5925, 0.302, 0.6896], ["B", 0.665, 0.6663, 0.9597], ["O", 0.4379, 0.0852, 0.7982], ["O", 0.0248, 0.3646, 0.6447], ["O", 0.3382, 0.4067, 0.6272], ["O", 0.0539, 0.8283, 0.9215], ["Ca", 0.2964, 0.4232, 0.8635], ["O", 0.1082, 0.0804, 0.7233], ["O", 0.4966, 0.0951, 0.7185], ["B", 0.593, 0.0845, 0.7349], ["Ca", 0.0301, 0.973, 0.8914], ["B", 0.6503, 0.3041, 0.7564], ["B", 0.6937, 0.7056, 0.8633], ["Ca", 0.4307, 0.291, 0.7901], ["O", 0.796, 0.6664, 0.9668], ["O", 0.0024, 0.5095, 0.5882], ["B", 0.6712, 0.8436, 0.9421], ["O", 0.1557, 0.8369, 0.9658], ["Ca", 0.4304, 0.3469, 0.6629], ["O", 0.4695, 0.4885, 0.5862], ["O", 0.3266, 0.1054, 0.6503], ["O", 0.5323, 0.5723, 0.683], ["O", 0.9879, 0.2593, 0.7059], ["O", 0.6766, 0.1837, 0.9318], ["O", 0.365, 0.2253, 0.709], ["O", 0.3292, 0.1686, 0.5873], ["O", 0.6876, 0.3888, 0.7798], ["O", 0.0132, 0.9906, 0.7684], ["O", 0.8656, 0.8033, 0.7375], ["B", 0.3361, 0.4109, 0.6004], ["O", 0.1057, 0.9067, 0.6672], ["B", 0.6325, 0.8711, 0.7477], ["Ca", 0.5815, 0.7222, 0.7963], ["O", 0.6659, 0.8053, 0.9701], ["B", 0.2776, 0.7446, 0.6674], ["B", 0.0978, 0.1645, 0.9544], ["O", 0.8062, 0.7508, 0.878], ["B", 0.8779, 0.9017, 0.7571], ["O", 0.6665, 0.3988, 0.922], ["B", 0.1256, 0.4679, 0.6595], ["B", 0.2496, 0.9691, 0.6579], ["B", 0.2588, 0.1318, 0.8458], ["B", 0.1648, 0.614, 0.9554], ["O", 0.156, 0.6814, 0.9322], ["O", 0.2009, 0.4737, 0.8267], ["O", 0.203, 0.3492, 0.5863], ["O", 0.2963, 0.6504, 0.9668], ["B", 0.7531, 0.5415, 0.776], ["O", 0.3305, 0.2575, 0.8351], ["O", 0.5335, 0.539, 0.9677], ["Ca", 0.4758, 0.1438, 0.6132], ["O", 0.1523, 0.2989, 0.9666], ["Ca", 0.6212, 0.6608, 0.6162], ["Ca", 0.031, 0.1784, 0.6153], ["Ca", 0.8291, 0.6308, 0.9185], ["B", 0.6746, 0.3035, 0.9396], ["B", 0.6546, 0.6998, 0.6799], ["O", 0.8555, 0.5297, 0.6679], ["O", 0.8556, 0.7102, 0.5866], ["B", 0.7606, 0.572, 0.6568], ["O", 0.3019, 0.8716, 0.6537], ["O", 0.7172, 0.6232, 0.7899], ["B", 0.1201, 0.0794, 0.7511], ["O", 0.1746, 0.6162, 0.6548], ["O", 0.6814, 0.8303, 0.6895], ["O", 0.3758, 0.4851, 0.7916], ["O", 0.1934, 0.4458, 0.6824], ["O", 0.6065, 0.9642, 0.7328], ["B", 0.5645, 0.889, 0.6008], ["Ca", 0.5759, 0.9498, 0.6695], ["B", 0.1248, 0.7904, 0.9392], ["O", 0.329, 0.1778, 0.9666], ["O", 0.6768, 0.1917, 0.7536], ["O", 0.678, 0.9603, 0.9326], ["B", 0.5029, 0.2349, 0.7144]]}, "definitions": "The barrier for holes is the channel's valence edge less the insulator's, and that for electrons is the insulator's conduction edge less the channel's. By our own rule, the glass's valence edge passes over one filled level for every 20 anions, which in oxides usually puts it 0.2 to 0.7 eV under the highest, and with nitrogen can put it further. Its conduction edge passes over up to as many empty levels that are spread over fewer than ten atoms.", "run_times": ["r²SCAN and HSE06 on the channel's crystal (8 atoms): 8 s on 16 vCPUs (Intel Xeon).", "melt, quench and vibrations of the glass with PET-MAD, 6 runs (127 atoms): 3,410 to 4,682 s each on 4 vCPUs (AMD EPYC).", "r²SCAN relaxation of the glass in the DFT code, 6 runs (127 atoms): 253 to 1,077 s each on 16 vCPUs (AMD EPYC, Intel Xeon).", "levels of the glass in the DFT code, once with HSE06 and twice with dielectric-dependent PBE0, 6 runs (127 atoms): 277 to 637 s each on 16 vCPUs (AMD EPYC, Intel Xeon).", "melt and quench of the insulator on the channel with PET-MAD, 10 runs (295 atoms): 788 to 1,996 s each on 16 vCPUs (AMD EPYC, Intel Xeon).", "r²SCAN relaxation of the stack in the DFT code, 10 runs (391 atoms): 202 to 588 s each on 16 vCPUs (AMD EPYC, Intel Xeon)."]}